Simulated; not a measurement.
{"formula": "K2Fe(HPO4)(H2PO4)F2", "space_group": "P2_1", "property": "electric field gradients and quadrupole couplings", "method": {"name": "r²SCAN+U (U = 2.5 eV on Fe)", "program": "dft", "known_error": "In our tests on 74 crystals, none a known magnet or with a U, 83 quadrupole couplings lay typically 10% from the measured ones, but small ones can be far off, and in four salts with nearly degenerate d orbitals Fe's Mössbauer splittings were mostly 1.6 to 3 times too large."}, "notes": ["The gradients are for atoms at rest. Vzz is the tensor's principal value of largest size. A coupling is the size of eQVzz/h, for the isotope's tabulated quadrupole moment Q (Stone, IAEA, INDC(NDS)-0833, 2021). A site's number counts its element's sites in the structure's order.", "The gradients are those of the magnetic state, whose order, uneven filling of the orbitals or slight distortion can give a site a gradient or an asymmetry that the structure's symmetry forbids. Where it makes a site's atoms differ, the largest is given. An NQR line leaves out the hyperfine field of that order, which would split it.", "Our tests had no ²H. Where water or a CH₃, NH₃ or NH₄ group turns, a measured coupling is an average, and can be far smaller.", "The remaining notes are on the crystal's structure and ground state.", "In our tests on oxides, the gap in r²SCAN with a U missed measured ones by 0.5 eV on average, and was about as often too wide as too narrow.", "r²SCAN+U can choose the wrong magnetic order, or give one to a crystal that really has none."], "caution": "Some of these results are doubtful; see the notes after them.", "structure": {"cell": {"a": 4.796, "b": 8.317, "c": 10.842, "beta": 92.8}, "sites": [["K", "2a", 0.0038, 0, 0.0834], ["K", "2a", 0.0088, 0.2958, 0.5806], ["Fe", "2a", -0.0019, 0.8949, 0.7498], ["H", "2a", 0.4553, 0.7424, 0.9765], ["H", "2a", 0.4573, 0.553, 0.4776], ["H", "2a", 0.4858, 0.8844, 0.2472], ["P", "2a", 0.4879, 0.637, 0.1631], ["P", "2a", 0.4821, 0.6536, 0.6658], ["O", "2a", 0.2584, 0.2045, 0.2578], ["O", "2a", 0.2537, 0.0902, 0.7599], ["O", "2a", 0.2684, 0.5086, 0.1401], ["O", "2a", 0.2669, 0.786, 0.6424], ["O", "2a", 0.3448, 0.7854, 0.2213], ["O", "2a", 0.346, 0.5054, 0.7214], ["O", "2a", 0.4021, 0.1036, 0.4647], ["O", "2a", 0.401, 0.1937, 0.9658], ["F", "2a", 0.1816, 0.4892, 0.3982], ["F", "2a", 0.1806, 0.8067, 0.9007]], "relaxed_in": "r²SCAN+U (U = 2.5 eV on Fe)", "starting_structure": "a calculated one from the Materials Project"}, "values": {"sites": {"K1": {"Vzz_1e21_V_per_m2": -1.94, "asymmetry": 0.55, "Vzz_axis": "at 40° to its shortest bond (to O)", "isotope": "39K", "quadrupole_coupling_size_MHz": 2.83, "highest_NQR_line_MHz": 1.49}, "K2": {"Vzz_1e21_V_per_m2": -1.69, "asymmetry": 0.92, "Vzz_axis": "at 38° to its shortest bond (to O)", "isotope": "39K", "quadrupole_coupling_size_MHz": 2.46, "highest_NQR_line_MHz": 1.39}, "Fe": {"Vzz_1e21_V_per_m2": 1.14, "asymmetry": 0.61}, "H1": {"Vzz_1e21_V_per_m2": 2.94, "asymmetry": 0.08, "isotope": "2H", "quadrupole_coupling_size_MHz": 0.203, "highest_NQR_line_MHz": 0.156}, "H2": {"Vzz_1e21_V_per_m2": 3.06, "asymmetry": 0.08, "isotope": "2H", "quadrupole_coupling_size_MHz": 0.212, "highest_NQR_line_MHz": 0.163}, "H3": {"Vzz_1e21_V_per_m2": 0.92, "asymmetry": 0.33, "isotope": "2H", "quadrupole_coupling_size_MHz": 0.063, "highest_NQR_line_MHz": 0.053}, "P1": {"Vzz_1e21_V_per_m2": 3.32, "asymmetry": 0.82}, "P2": {"Vzz_1e21_V_per_m2": 3.34, "asymmetry": 0.08}, "O1": {"Vzz_1e21_V_per_m2": 9.43, "asymmetry": 0.29, "isotope": "17O", "quadrupole_coupling_size_MHz": 5.84, "highest_NQR_line_MHz": 1.72}, "O2": {"Vzz_1e21_V_per_m2": 9.25, "asymmetry": 0.32, "isotope": "17O", "quadrupole_coupling_size_MHz": 5.72, "highest_NQR_line_MHz": 1.68}, "O3": {"Vzz_1e21_V_per_m2": 9.14, "asymmetry": 0.32, "isotope": "17O", "quadrupole_coupling_size_MHz": 5.66, "highest_NQR_line_MHz": 1.66}, "O4": {"Vzz_1e21_V_per_m2": 9.22, "asymmetry": 0.35, "isotope": "17O", "quadrupole_coupling_size_MHz": 5.71, "highest_NQR_line_MHz": 1.67}, "O5": {"Vzz_1e21_V_per_m2": 9.79, "asymmetry": 0.66, "isotope": "17O", "quadrupole_coupling_size_MHz": 6.06, "highest_NQR_line_MHz": 1.7}, "O6": {"Vzz_1e21_V_per_m2": 8.64, "asymmetry": 0.31, "isotope": "17O", "quadrupole_coupling_size_MHz": 5.35, "highest_NQR_line_MHz": 1.57}, "O7": {"Vzz_1e21_V_per_m2": 11.9, "asymmetry": 0.78, "isotope": "17O", "quadrupole_coupling_size_MHz": 7.38, "highest_NQR_line_MHz": 2.02}, "O8": {"Vzz_1e21_V_per_m2": 11.8, "asymmetry": 0.75, "isotope": "17O", "quadrupole_coupling_size_MHz": 7.33, "highest_NQR_line_MHz": 2.02}, "F1": {"Vzz_1e21_V_per_m2": 7.8, "asymmetry": 0.06}, "F2": {"Vzz_1e21_V_per_m2": 7.82, "asymmetry": 0.06}}}, "ground_state": {"method": "r²SCAN+U", "program": "dft", "energy_above_hull_meV_per_atom": 0, "magnetic_order": "ferromagnetic", "kind_of_order_is_decided_in_this_method": false}, "notes_on_the_results": {"notes": ["Where the asymmetry is near 1, Vzz's sign and axis say little.", "The remaining notes are on the crystal's structure and ground state.", "The magnetic order is undecided, since the lowest states are too close to rank with confidence.", "The gap depends on the order: in r²SCAN+U and on the same k-points, another state, with opposed spins and no net moment, has a gap that is 0.10 eV wider."]}, "run_times": {"this_property": ["r²SCAN+U single point with electric field gradients (36 atoms, 96 k-points, spin-polarised): 80 s on 16 vCPUs (Intel Xeon)."]}}